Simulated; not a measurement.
{"formula": "Y2Se2S", "space_group": "Immm", "property": "surface energy and band edges", "of": {"face": "(0 1 1)", "termination": "Se, with Y at 0.85 Å beneath it as cut"}, "method": {"name": "r²SCAN+rVV10 on a slab, with HSE06 for the band edges that are marked so", "program": "dft", "known_error": "In our tests on ten faces, ionisation energies were on average 0.4 eV off in HSE06 and 0.8 in r²SCAN, and up to 1.1 and 1.7 too low (MgO), and seven faces' affinities 0.3 and 0.4 eV off on average, and up to 0.9 and 1.2; the surface energy is untested."}, "notes": ["The cut breaks 7.5 Y–Se (2.84 Å) bonds per nm², for the two new faces together.", "The slab is bare and stoichiometric. A learned potential (PET-OMat) chose its cut and starting positions, from which r²SCAN+rVV10 relaxed it, with its middle held. A reconstruction may have been missed.", "The remaining notes are on the crystal's structure and ground state.", "The gap in r²SCAN+rVV10 is typically 20 to 30% too narrow, by our tests."], "caution": "Some of these results are doubtful; see the notes after them.", "values": {"surface_energy_J_per_m2": 0.54, "ionisation_energy_eV": 5.94, "electron_affinity_eV": 4.54, "ionisation_energy_hse06_eV": 6.2, "electron_affinity_hse06_eV": 4.34, "gap_at_face_eV": 1.4, "tensile_surface_stress_averaged_over_directions_N_per_m": 0.2, "outer_atoms_move_out_from_slab_middle_A": {"Se": -0.01}}, "structure": {"cell": {"a": 3.971, "b": 5.656, "c": 12.222}, "sites": [["Y", "4i", 0, 0, 0.1567], ["Se", "4j", 0.5, 0, 0.3223], ["S", "2b", 0, 0.5, 0.5]], "relaxed_in": "r²SCAN+rVV10", "starting_structure": "a calculated one, made by putting other elements into a structure from the Materials Project or the Crystallography Open Database and relaxing it with the learned potential PET-OMat", "slab": {"atoms": 20, "thickness_A": 20.5, "surface_cell": {"a": 3.97, "b": 7.02, "gamma": 73.6}}}, "ground_state": {"method": "r²SCAN+rVV10", "program": "dft", "energy_above_hull_meV_per_atom": 37, "magnetic_order": "none"}, "notes_on_the_results": {"notes": ["The surface stress isn't converged with thickness: a thinner slab gives -0.1 N/m.", "The remaining notes are on the crystal's structure and ground state.", "The crystal lies 37 meV per atom above another structure of this formula, one built by analogy with a form of Sm₂Se₂S, in space group Cmcm."]}, "run_times": {"this_property": ["The learned potential PET-OMat, first guess at the structure, which DFT may not use (5 atoms): 8 s on 4 vCPUs (Intel Xeon).", "The learned potential PET-OMat, screening and relaxations of candidate slabs, 3 runs (at most 128 atoms): from 28 s (1 face) to 2.4 min (14 faces) on 16 vCPUs, summing to 3.4 min.", "r²SCAN+rVV10 relaxation in a fixed cell, 6 runs (cell with vacuum): from 12 s (15 atoms, 15 k-points, 4 steps) to 22 s (40 atoms, 10 k-points, 5 steps) on 16 vCPUs, summing to 93 s.", "r²SCAN+rVV10 single point, 7 runs: from 10 s (5 atoms, 112 k-points) to 26 s (30 atoms, 4 k-points, cell with vacuum) on 4 vCPUs (Intel Xeon), summing to 2.1 min.", "r²SCAN+rVV10 single point, 5 runs (cell with vacuum): from 6 s (20 atoms, 16 k-points) to 20 s (30 atoms, 16 k-points) on 16 vCPUs, summing to 68 s.", "r²SCAN+rVV10 single point with band energies, 3 runs (cell with vacuum): from 13 s (20 atoms, 18 k-points, bands at 32 k-points) to 58 s (40 atoms, 12 k-points, bands at 21 k-points) on 16 vCPUs, summing to 1.8 min.", "r²SCAN+rVV10 single point with band energies, 2 runs (5 atoms, bands at 1 k-point): 8 s (48 k-points) and 9 s (135 k-points) on 4 vCPUs (Intel Xeon).", "HSE06 single point with band energies (5 atoms, 135 k-points, bands at 4 k-points): 15 s on 16 vCPUs (AMD EPYC).", "HSE06 single point, 3 runs (cell with vacuum): from 18 s (15 atoms, 8 k-points) to 79 s (20 atoms, 9 k-points) on 16 vCPUs, summing to 2.5 min.", "Together these used 3.0 vCPU-hours.", "These runs were for 3 cuts of its faces together."]}}